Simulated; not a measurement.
{"formula": "La2Ga3Ge", "space_group": "P-6m2", "property": "electric field gradients and quadrupole couplings", "method": {"name": "r²SCAN", "program": "dft", "known_error": "In our tests on 74 crystals, 83 quadrupole couplings of various elements lay typically 10% from the measured ones, and within 25% four times in five, though small ones can be far off."}, "notes": ["The gradients are for atoms at rest. Vzz is the tensor's principal value of largest size. A coupling is the size of eQVzz/h, for the isotope's tabulated quadrupole moment Q (Stone, IAEA, INDC(NDS)-0833, 2021). A site's number counts its element's sites in the structure's order."], "caution": "Some of these results are doubtful; see the notes after them.", "values": {"sites": {"La": {"Vzz_1e21_V_per_m2": 4.25, "asymmetry": 0.0, "isotope": "139La", "quadrupole_coupling_size_MHz": 21.2, "highest_NQR_line_MHz": 4.54}, "Ga1": {"Vzz_1e21_V_per_m2": 0.28, "asymmetry": 0.0, "Vzz_axis": "along c", "isotope": "69Ga", "quadrupole_coupling_size_MHz": 1.14, "highest_NQR_line_MHz": 0.571}, "Ga2": {"Vzz_1e21_V_per_m2": -4.28, "asymmetry": 0.0, "Vzz_axis": "along c", "isotope": "69Ga", "quadrupole_coupling_size_MHz": 17.7, "highest_NQR_line_MHz": 8.84}, "Ga3": {"Vzz_1e21_V_per_m2": 0.3, "asymmetry": 0.0, "Vzz_axis": "along c", "isotope": "69Ga", "quadrupole_coupling_size_MHz": 1.24, "highest_NQR_line_MHz": 0.618}, "Ge": {"Vzz_1e21_V_per_m2": -7.46, "asymmetry": 0.0, "isotope": "73Ge", "quadrupole_coupling_size_MHz": 35.3, "highest_NQR_line_MHz": 5.89}}}, "structure": {"cell": {"a": 4.273, "c": 8.933}, "sites": [["La", "2g", 0, 0, 0.2494], ["Ga", "1c", "1/3", "2/3", 0], ["Ga", "1d", "1/3", "2/3", 0.5], ["Ga", "1e", "2/3", "1/3", 0], ["Ge", "1f", "2/3", "1/3", 0.5]], "relaxed_in": "r²SCAN", "starting_structure": "a calculated one, made by putting other elements into a structure from the Materials Project or the Crystallography Open Database and relaxing it with the learned potential PET-OMat"}, "ground_state": {"method": "r²SCAN", "program": "dft", "energy_above_hull_meV_per_atom": 15, "magnetic_order": "none"}, "notes_on_the_results": {"notes": ["At Ga1, a coarser mesh of k-points changes the gradient by 14%.", "At Ga3, a coarser mesh of k-points changes the gradient by 16%.", "By Löwdin's projections, Ga1's p orbital along the axis of Vzz holds 0.85 electrons, and the two across it 0.76 each on average; Ga2's p orbital along the axis of Vzz holds 0.89 electrons, and the two across it 0.69 each on average; Ga3's p orbital along the axis of Vzz holds 0.85 electrons, and the two across it 0.76 each on average. These counts move charge from anions to cations, so they compare only between sites with like neighbours, and to about 0.03 electron. In our tests such counts followed large changes of a gradient, but not always those of about 10%.", "At La and Ge, a coarser mesh of k-points may change the gradient by up to a quarter, or by 0.04 × 10²¹ V/m² where it is small.", "The remaining notes are on the crystal's structure and ground state.", "The crystal lies 15 meV per atom above another structure of this formula, one from Alexandria in space group Pmm2."]}, "run_times": {"this_property": ["r²SCAN single point with electric field gradients, 2 runs (6 atoms): 30 s (1,575 k-points) and 46 s (3,249 k-points) on 4 vCPUs (AMD EPYC).", "r²SCAN single point (6 atoms, 864 k-points): 24 s on 4 vCPUs (AMD EPYC).", "Together these used 6.7 vCPU-minutes."]}}